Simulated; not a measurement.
{"formula": "Y5Co2Al2", "space_group": "Pbam", "property": "orbital make-up of the electronic states", "method": {"name": "r²SCAN, with Löwdin's projections of the states", "program": "our DFT code", "known_error": "In our tests on 61 crystals, our DFT code and VASP agreed within 0.05 eV on a centre and 1 point on a share nine times in ten, but another choice of orbitals often changes a share by 10 to 60% of itself, and typically moves a centre by 0.1 eV, or by 0.3 for an early metal's d and 0.7 for a metal's p."}, "notes": ["Our DFT code projects the states on free atoms' orbitals, made orthogonal by Löwdin's method, and our own script averages over energy, so counts and shares are approximate.", "A shell's centre is the mean energy of the middle 80% of its filled states, over all its element's atoms, and its marks are the means around their 10% and 90% points. Its count includes its share of the bonds, so a formally empty shell has one too.", "Energies are from the Fermi level, and states are counted down to −12 eV, or −17 for Y 4d and Al 3p. A shell may have gaps between its marks, so its centre is a mean and needn't be a level. Weight in a distant band can pull a mark far out, and the centre too.", "Densities of states are of both spins, and are converged to about 5%, except beside narrow peaks and in dips. Those at the Fermi level are averaged over about 0.1 eV, so beside a steep edge they take in its tail.", "The rest of the states lies in shells that aren't named, such as most elements' outer s, or in no orbital, as between the atoms. Most metals' empty p shells aren't projected on, so their neighbours' counts and shares take in part of that weight.", "The d shell of Y is wide enough to take in part of the neighbours' states, so its weight in the filled states and at the Fermi level can be too high.", "The remaining notes are on the crystal's structure and ground state.", "r²SCAN puts the magnetic metals Cr, Fe and Co too low in energy beside many of their compounds, so one that has been made can seem unstable, most of all where that element is among its competing phases.", "r²SCAN can give a metal moments that are too large, or that the real one lacks, and can choose the wrong order."], "values": {"filled_shells": {"Y 4d": {"electrons_per_atom": 2.1, "centre_eV": -1.51, "lower_mark_eV": -3.8, "upper_mark_eV": -0.3}, "Co 3d": {"electrons_per_atom": 7.9, "centre_eV": -1.73, "lower_mark_eV": -2.9, "upper_mark_eV": -0.6}, "Al 3p": {"electrons_per_atom": 2.5, "centre_eV": -1.75, "lower_mark_eV": -3.6, "upper_mark_eV": -0.4}}, "states_at_the_fermi_level_per_eV_per_atom": 0.54, "mean_states_per_eV_per_atom_in_ranges_from_the_fermi_level": {"−1.5 to 0 eV": 1.17, "−0.3 to 0 eV": 0.66, "0 to 0.3 eV": 0.54, "0 to 1.5 eV": 0.89}, "shares_at_the_fermi_level_percent": {"Y 4d": 55, "Co 3d": 20, "Al 3p": 14, "the rest": 11}, "states_at_the_fermi_level_per_eV_per_atom_of_its_element": {"Y 4d": 0.54, "Co 3d": 0.49, "Al 3p": 0.34}}, "structure": {"cell": {"a": 7.058, "b": 13.942, "c": 4.207}, "sites": [["Y", "2a", 0, 0, 0], ["Y", "4g", 0.063, 0.2457, 0], ["Y", "4h", 0.153, 0.5884, 0.5], ["Co", "4g", 0.119, 0.4438, 0], ["Al", "4h", 0.2051, 0.8662, 0.5]], "relaxed_in": "r²SCAN", "starting_structure": "a guess, made by putting other elements into another crystal's structure, and relaxing or resizing it with learned potentials"}, "ground_state": {"method": "r²SCAN", "program": "our DFT code", "energy_above_hull_meV_per_atom": 4, "magnetic_order": "antiferromagnetic"}, "notes_on_the_results": {"notes": ["Within 1.5 eV of the Fermi level the density of states, per eV and atom and averaged over about 0.1 eV, is highest (1.56) at the lower end of that range. Within 1.5 eV of the Fermi level it is lowest (0.49) at +0.10 eV."]}, "run_times": {"this_property": ["Our DFT code, r²SCAN single point with density of states (36 atoms, 81 k-points, 480-point k-mesh for the density of states, spin-polarised): 6.7 min on 16 vCPUs (AMD EPYC)."]}}